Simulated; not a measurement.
{"formula": "Cs2PtBr6", "space_group": "Fm-3m", "property": "band gap", "method": {"name": "HSE06, without phonons or spin–orbit coupling, but for the values that name the coupling", "program": "dft", "known_error": "In our tests on nine compounds of Pd, Pt or Ir without moments, none an oxide, fluoride or chloride, HSE06 missed the measured gap by 0.3 eV on average, either way."}, "notes": ["The change that spin–orbit coupling makes to the gap is from HSE06 made self-consistent with it."], "structure": {"cell": {"a": 10.586}, "sites": [["Cs", "8c", 0.25, 0.25, 0.25], ["Pt", "4a", 0, 0, 0], ["Br", "24e", 0.2353, 0, 0]], "relaxed_in": "r²SCAN+rVV10", "starting_structure": "a calculated one from the Materials Project"}, "values": {"band_gap_eV": 2.26, "gap_type": "indirect, but nearly direct", "valence_top_at": "Γ", "conduction_bottom_at": "X", "least_direct_gap_eV": 2.28, "least_direct_gap_at": "X", "band_gap_with_spin_orbit_eV": 2.2, "gap_type_with_spin_orbit": "indirect", "least_direct_gap_with_spin_orbit_eV": 2.31}, "measured": ["Measured: optical gap 1.88 eV (powder)."], "ground_state": {"method": "r²SCAN+rVV10", "program": "dft", "energy_above_hull_meV_per_atom": 0, "band_gap_eV": 1.45, "band_gap_with_spin_orbit_eV": 1.4, "magnetic_order": "none"}, "run_times": {"this_property": ["HSE06 single point, 2 runs (9 atoms): 7 s (16 k-points) and 13 s (4×4×4 k-mesh) on 16 vCPUs (AMD EPYC).", "HSE06+SOC single point (9 atoms, 16 k-points): 27 s on 16 vCPUs (AMD EPYC).", "Together these used 13 vCPU-minutes."]}}